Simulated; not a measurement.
{"fragment": "BBB", "formula": "B3", "face": "RuAl(100)", "about": "Part of a survey of atoms and small clusters of C, B, Si and P, some with N or O, which a precursor or co-reactant might leave in the thermal atomic layer deposition of RuAl on itself. The slab was cut from the crystal at rev-vdW-DF2's lattice (a = 2.993 Å), and is 8.8 Å thick, with its lowest 57% of atoms held and Al outermost. In rev-vdW-DF2 it had the lowest surface energy of 8 endings of 5 low-index faces that aren't polar, each in its smallest cell, at chemical potentials midway between those of the film's equilibria with its two neighbouring solids. In rev-vdW-DF2's tests of this slab with Cl, CO and an adatom, a finer k-mesh than the energies' moved an energy of adsorption by up to 0.02 eV (0.9%), a wider cell (where the site was the same) by 0.02 eV (0.9%), and more held layers by 0.02 eV (1.2%), where the percentages are of those energies' mean size.", "method": "Plane-wave PAW DFT. rev-vdW-DF2 made the structures and vibrations, from starts that learned potentials proposed, and r²SCAN+rVV10, optB88-vdW and RPBE are single points on those structures. optB88-vdW is close kin to rev-vdW-DF2, so their agreement shows little, and RPBE has no dispersion, so it binds large fragments too weakly. A star marks what is adsorbed. Each fragment is alone in its cell on a clean face, where a film that grows is crowded and rough. Energies are electronic, with no zero-point energy unless they say so. The slab is Al48Ru36, with its lowest 48 atoms held, in a cell of 1.07 nm² by 22.5 Å, with a dipole correction. Its k-mesh is 2×2 shifted for structures and 3×3 for energies, which are extrapolated from a Gaussian smearing of 0.2 eV. Each energy had a search for lower electronic states. rev-vdW-DF2's also tested for a magnet, and the other methods have spin only where it found one. Free molecules and solids were relaxed in rev-vdW-DF2 too, in cells and meshes of their own, and each method has one cutoff for them and the slab. Atoms count as bonded within 1.22 times the sum of their covalent radii plus 0.1 Å, and hollows of different stacking aren't told apart. Wavenumbers are with the slab held still, so by the reduced mass the stretch of a bond to one of its atoms is too low, by up to about half where that atom is much the lighter.", "search": "The learned potential PET-MAD relaxed 112 starts, which were made by docking it at random sites. It then tried 64 changes to the lowest. Another learned potential relaxed 144 more starts. DFT relaxed 2 of the proposed structures.", "known_errors": ["Against 9 binding energies of H, O and small molecules on Ru, Rh and Ir, derived from measurements, the mean absolute error was 0.33 eV (29% of the mean size) in rev-vdW-DF2, 0.49 (43%) in r²SCAN+rVV10, 0.33 (29%) in optB88-vdW and 0.29 (25%) in RPBE. In rev-vdW-DF2, all of them were too strong. RPBE's error is mostly that of NH₃ and two alkanes, which it binds too weakly or not at all. In rev-vdW-DF2, 7 differences between them of over 0.2 eV (0.61 on average) were 25% off, and 100% had the right sign. So rev-vdW-DF2 missed our pass mark (0.2 eV and 25%, with differences under 50% off and 85% right in sign). Trends between faces are barely tested. No measured case had a halogen, a precursor or a large ligand, or was on Mo or a compound.", "No measured case had B, Si, P, a bare cluster or a C–C scission, and the error in an energy of formation grows with each atom.", "A random 75 early fragments were searched again, about three times as hard and from another seed. In rev-vdW-DF2 that found a state over 0.1 eV lower (3% of a mean formation energy) in 6 of them, by at most 0.8 eV. The larger ones among them had had about 50 to 65 starts on PET-MAD, where later ones have 112."], "first_starts_that_became_something_else_on_PET-MAD": {"cyclo[BBB]*": 21}, "formation_energy_eV": {"reaction": "3 BH3(g) → BBB* + 4.5 H2(g)", "rev-vdW-DF2": -1.17, "r²SCAN+rVV10": -0.95, "optB88-vdW": -0.86, "RPBE": -0.74, "range": "0.43 eV, 46% of their mean size (0.31 eV without RPBE)", "signs": "agree"}, "formation_energy_per_atom_eV": {"rev-vdW-DF2": -0.39, "r²SCAN+rVV10": -0.32, "optB88-vdW": -0.29, "RPBE": -0.25}, "in_rev-vdW-DF2": {"bonded": "B to 4 Al and 1 Ru (×2); B to 2 Al", "bonds_to_the_slab_Å": {"B1–Al(s)": [2.25, 2.25, 2.34, 2.34], "B1–Ru(s)": [2.37], "B2–Al(s)": [2.15, 2.15], "B3–Al(s)": [2.25, 2.25, 2.34, 2.34], "B3–Ru(s)": [2.37]}, "own_bonds_Å": {"B1–B2": 1.59, "B2–B3": 1.59}, "bader_charge_e": -3.32, "bader_charges_e": {"B1": -1.13, "B2": -1.07, "B3": -1.13}, "work_function_eV": {"clean": 3.36, "with_it": 4.2}, "d_band_centre_of_the_bonded_atoms_when_clean_eV": -1.24, "largest_move_of_a_slab_atom_Å": 0.14, "wavenumbers_cm-1": "279 282 302 339 355 507 517 897 1122", "poses_and_their_eV_above_it_on_the_structures_mesh": [["B to 4 Al and 1 Ru (×2); B to 2 Al", 0.0], ["B to 2 Al and 2 Ru (×2); B to 4 Al and 1 Ru", 0.43]], "structure_Å": "B1 0.00 0.00 1.03; B2 -0.83 -1.24 1.59; B3 -1.65 -2.48 1.03; Ru(s) 0.00 0.00 -1.34; Al(s) 2.01 0.46 0.12; Al(s) -2.10 -0.39 0.08; Al(s) 0.45 -2.09 0.08; Al(s) -0.35 2.03 0.12; Ru(s) -1.66 -2.48 -1.34; Al(s) -3.66 -2.94 0.12; Al(s) -1.31 -4.51 0.12"}, "run_times": ["a search for a fragment's poses with the learned potential PET-MAD (87 atoms): 283 s on 16 vCPUs (AMD EPYC).", "relaxations with a learned potential, and not DFT (87 atoms): 12 s on one shared H100.", "rev-vdW-DF2 relaxation of a slab, 3 runs (84 to 87 atoms): 28 to 213 s each on 16 vCPUs (AMD EPYC, Intel Xeon).", "rev-vdW-DF2 single point on a slab, with a search for lower electronic states, 3 runs (84 to 87 atoms): 15 to 203 s each on 16 vCPUs (AMD EPYC).", "r²SCAN+rVV10 single point on a slab, with a search for lower electronic states, 2 runs (84 to 87 atoms): 132 to 147 s each on 16 vCPUs (AMD EPYC, Intel Xeon).", "optB88-vdW single point on a slab, with a search for lower electronic states, 2 runs (84 to 87 atoms): 25 to 43 s each on 16 vCPUs (AMD EPYC).", "RPBE single point on a slab, with a search for lower electronic states, 2 runs (84 to 87 atoms): 26 to 33 s each on 16 vCPUs (AMD EPYC).", "rev-vdW-DF2 force constants of an adsorbate by finite differences in the DFT code (87 atoms): 187 s on 16 vCPUs (AMD EPYC)."]}